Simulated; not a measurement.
{"formula": "AgPd(CO3)2", "space_group": "P-1", "property": "electric field gradients and quadrupole couplings", "method": {"name": "r²SCAN", "program": "dft", "known_error": "In our tests on 74 crystals, none a known magnet or with a U, 83 quadrupole couplings lay typically 10% from the measured ones, but small ones can be far off, and in four salts with nearly degenerate d orbitals Fe's Mössbauer splittings were mostly 1.6 to 3 times too large."}, "notes": ["The gradients are for atoms at rest. Vzz is the tensor's principal value of largest size. A coupling is the size of eQVzz/h, for the isotope's tabulated quadrupole moment Q (Stone, IAEA, INDC(NDS)-0833, 2021). A site's number counts its element's sites in the structure's order.", "The gradients are those of the magnetic state, whose order, uneven filling of the orbitals or slight distortion can give a site a gradient or an asymmetry that the structure's symmetry forbids. Where it makes a site's atoms differ, the largest is given. An NQR line leaves out the hyperfine field of that order, which would split it.", "The remaining notes are on the crystal's structure and ground state.", "r²SCAN can choose the wrong magnetic order, or give one to a crystal that really has none."], "caution": "Some of these results are doubtful; see the notes after them.", "structure": {"cell": {"a": 4.706, "b": 4.871, "c": 6.176, "alpha": 90.59, "beta": 111.68, "gamma": 118.52}, "sites": [["Ag", "1a", 0, 0, 0], ["Pd", "1g", 0, 0.5, 0.5], ["C", "2i", 0.4827, 0.2512, 0.7128], ["O", "2i", 0.2176, 0.2694, 0.7149], ["O", "2i", 0.2491, 0.4922, 0.2918], ["O", "2i", 0.4815, 0.9921, 0.7298]], "relaxed_in": "r²SCAN", "starting_structure": "a calculated one from the Alexandria database"}, "values": {"sites": {"Ag": {"Vzz_1e21_V_per_m2": -5.76, "asymmetry": 0.34}, "Pd": {"Vzz_1e21_V_per_m2": null}, "C": {"Vzz_1e21_V_per_m2": 2.63, "asymmetry": 0.26}, "O1": {"Vzz_1e21_V_per_m2": 11.9, "asymmetry": 0.91, "Vzz_axis": "at 17° to its shortest bond (to C)", "isotope": "17O", "quadrupole_coupling_size_MHz": 7.37, "highest_NQR_line_MHz": 1.98}, "O2": {"Vzz_1e21_V_per_m2": -12.4, "asymmetry": 0.92, "Vzz_axis": "at 85° to its shortest bond (to C)", "isotope": "17O", "quadrupole_coupling_size_MHz": 7.69, "highest_NQR_line_MHz": 2.06}, "O3": {"Vzz_1e21_V_per_m2": -11.1, "asymmetry": 0.91, "Vzz_axis": "at 88° to its shortest bond (to C)", "isotope": "17O", "quadrupole_coupling_size_MHz": 6.88, "highest_NQR_line_MHz": 1.85}}}, "ground_state": {"method": "r²SCAN", "program": "dft", "energy_above_hull_meV_per_atom": 34, "magnetic_order": "antiferromagnetic", "kind_of_order_is_decided_in_this_method": false}, "notes_on_the_results": {"notes": ["In 10²¹ V/m², Vzz comes out as −9.25 (asymmetry 0.09) at Pd. That isn't given as a value, since it's what is left of large parts that cancel, on which our codes have disagreed.", "By Löwdin's projections, O1's p orbital along the axis of Vzz holds 1.42 electrons, and the two across it 1.70 each on average; O2's p orbital along the axis of Vzz holds 1.79 electrons, and the two across it 1.52 each on average; O3's p orbital along the axis of Vzz holds 1.77 electrons, and the two across it 1.53 each on average. These counts move charge from anions to cations, so they compare only between sites with like neighbours, and to about 0.03 electron. In our tests such counts followed large changes of a gradient, but not always those of about 10%.", "Where the asymmetry is near 1, Vzz's sign and axis say little.", "The remaining notes are on the crystal's structure and ground state.", "The crystal's relaxation began in space group R-3 with 10 atoms in the primitive cell, and didn't keep that symmetry.", "The magnetic order is undecided, since the lowest states are too close to rank with confidence.", "Without a U, the gap in r²SCAN of a compound with moments on an open d shell can be several times too narrow."]}, "run_times": {"this_property": ["r²SCAN single point with electric field gradients (20 atoms, 160 k-points, spin-polarised): 22 s on 16 vCPUs (AMD EPYC).", "r²SCAN single point (20 atoms, 160 k-points, spin-polarised): 26 s on 16 vCPUs (AMD EPYC).", "Together these used 13 vCPU-minutes."]}}